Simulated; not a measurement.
{"material": "amorphous Al₇₃Si₁₅Na₁₂ oxide", "family": "silicate glasses and oxynitrides", "design": {"base": "Al", "second": "Na", "second_percent": 12, "third": "Si", "third_percent": 15, "fourth": null, "fourth_percent": 0, "nitrogen": 0}, "nominal_atomic_percent": {"Al": 29.74, "Na": 4.89, "O": 59.27, "Si": 6.11}, "method": "One cell of this glass, which learned potentials quenched from the melt and DFT then relaxed. One cell's values scatter about the glass's. Springs kept the hot anions from pairing. So fast a quench leaves more disorder than a real glass has, and the composition may really crystallise or unmix. VASP then calculated the cells in r²SCAN+rVV10 at one k-point, without spin. A cell counts as relaxed if no force is over 0.15 eV/Å. A learned potential proposes how the ions follow a strain or a field, and directions in which it slides are pinned. That can leave one cell's modulus a fifth too high. The moduli are Voigt's averages, an upper bound. Neighbours are counted within 1.32 times the cation's usual distance to its three nearest anions, and their means are over the cations. The mean bond length averages each kind of bond's median. The formation energy is from the elements' crystals and molecules, whose runs had their own cutoff and k-meshes, with no correction. The electrons' responses are plain r²SCAN's. The spectrum is of independent electrons on a finer mesh, with the empty bands raised by HSE06's shift. Tauc's line is fitted where α is 30,000 to 200,000 per cm, and no gap is given where it ends well below the cells' lowest transitions. The index is at 633 nm, from ε∞ in a finite field, with that spectrum's dispersion.", "check_against_measurements": {"summary": "Against measurements on dense films and bulk glasses of oxides and oxynitrides, this method's mean error, and its root-mean-square error in a change, were: density 1% low and 5% (45 cases); Young's modulus 18% low and 21% (29 cases); index 1% high and 3% (34 cases); dielectric constant κ 3% low and 37% (76 cases); Tauc gap 13% low and 23% (31 cases, and 1 with no value). Over amorphous materials of all sorts, they were 1% high and 2% for 50 bond lengths, and 1% high and 13% for 53 coordination numbers. No formation energy or thermal conductivity was compared.", "properties": {"density": {"bar": "met", "least_change_taken_as_resolved": "12%"}, "Young's modulus": {"bar": "missed, with an error in a change of 21% (23% among films), against a bar of 11% and 64% for predicting no change", "least_change_taken_as_resolved": "26%"}, "refractive index": {"bar": "missed, with an error in a change of 4.1% among films, against a bar of 3.5% and 19% for predicting no change", "least_change_taken_as_resolved": "7%"}, "dielectric constant κ": {"bar": "missed, with an error in a change of 37% (45% among films), against a bar of 15% and 90% for predicting no change", "least_change_taken_as_resolved": "57%"}, "Tauc gap": {"bar": "missed, with an error in a change of 23%, against a bar of 9% and 39% for predicting no change", "least_change_taken_as_resolved": "26%"}, "mean bond length": {"bar": "missed, with an error in a change of 2.7% among films, against a bar of 2% and 22% for predicting no change", "least_change_taken_as_resolved": "4%"}, "mean coordination number": {"bar": "missed, with an error in a change of 13% (15% among films), against a bar of 10% and 69% for predicting no change", "least_change_taken_as_resolved": "17%"}}}, "atoms_in_the_cell": {"Al": 31, "Na": 5, "O": 61, "Si": 6}, "density_g_per_cm3": 3.0, "youngs_modulus_gpa": 135.589, "mean_coordination": 4.643, "mean_bond_length_angstrom": 1.892, "formation_energy_ev_per_atom": -3.101, "static_dielectric_constant": 9.223, "refractive_index": 1.637, "tauc_gap_ev": 5.541, "bulk_modulus_gpa": 107.667, "shear_modulus_gpa": 52.55, "electronic_dielectric_constant": 2.64, "hse06_gap_between_levels_at_gamma_ev": 5.386, "failures": [], "structure_from_the_learned_potential": {"cubic_cell_side_angstrom": 10.503, "positions_angstrom": {"Al": [[9.397, 5.107, 2.526], [7.514, 8.656, 1.572], [6.838, 7.017, 8.86], [2.669, 5.93, 6.356], [2.65, 3.196, 5.347], [8.494, 4.882, 8.579], [4.781, 7.585, 6.069], [5.805, 9.931, 7.987], [0.414, 4.405, 7.0], [2.784, 8.27, 1.432], [6.071, 2.031, 7.523], [5.676, 4.737, 6.784], [9.608, 10.363, 5.057], [3.318, 8.964, 8.555], [5.203, 10.326, 0.455], [7.543, 1.721, 5.046], [3.944, 0.685, 5.557], [0.635, 1.273, 9.986], [10.407, 8.104, 2.722], [1.194, 0.097, 2.44], [4.97, 1.37, 3.272], [2.935, 2.857, 8.173], [10.299, 2.972, 4.236], [7.881, 0.745, 10.024], [4.171, 2.818, 0.823], [7.827, 8.111, 6.232], [6.47, 9.633, 4.396], [0.591, 4.611, 10.266], [9.705, 7.077, 0.094], [10.197, 7.05, 5.187], [2.383, 8.825, 4.523]], "Na": [[4.263, 5.117, 9.463], [8.435, 0.944, 2.44], [2.352, 5.793, 3.109], [10.116, 9.347, 8.156], [5.98, 5.014, 3.024]], "O": [[6.589, 4.875, 5.275], [2.495, 7.185, 7.868], [9.021, 4.349, 6.848], [4.887, 10.341, 4.23], [1.16, 7.66, 1.606], [1.404, 0.397, 0.765], [4.593, 8.909, 1.261], [2.906, 3.4, 1.924], [10.08, 5.53, 0.868], [4.518, 6.024, 6.818], [0.429, 4.068, 2.835], [8.516, 6.507, 5.803], [7.209, 2.652, 6.432], [3.356, 7.507, 5.105], [9.169, 8.252, 1.272], [0.709, 2.949, 0.467], [1.95, 9.943, 8.104], [3.836, 6.679, 1.647], [3.742, 2.077, 4.381], [6.304, 8.104, 5.29], [2.539, 9.505, 2.86], [2.751, 8.178, 10.086], [9.557, 0.594, 9.716], [7.695, 3.8, 9.67], [4.69, 1.211, 1.495], [10.304, 4.535, 8.743], [2.027, 5.573, 10.013], [7.479, 1.896, 0.767], [9.58, 6.649, 3.415], [4.598, 8.748, 7.337], [7.353, 9.581, 2.968], [6.553, 7.188, 1.739], [10.254, 9.91, 3.286], [1.033, 1.783, 3.045], [4.588, 10.106, 9.337], [0.136, 0.471, 6.386], [8.386, 6.551, 9.514], [6.961, 9.841, 0.304], [8.992, 4.28, 4.292], [2.242, 4.315, 7.423], [7.147, 8.514, 7.864], [6.853, 5.542, 7.872], [3.088, 4.798, 4.977], [6.811, 0.858, 8.636], [3.521, 2.819, 9.772], [7.97, 4.3, 1.863], [9.45, 8.675, 5.805], [7.688, 10.439, 5.446], [5.61, 3.824, 0.911], [0.294, 7.522, 9.326], [5.244, 0.657, 6.757], [4.879, 3.347, 7.577], [0.847, 3.227, 5.58], [0.747, 5.971, 6.148], [5.437, 7.07, 9.91], [9.218, 1.614, 4.441], [6.535, 1.939, 3.663], [2.463, 10.218, 5.61], [2.847, 1.798, 6.657], [1.328, 1.811, 8.419], [0.932, 7.924, 4.295]], "Si": [[1.371, 2.992, 1.993], [5.143, 7.35, 0.993], [8.178, 4.91, 5.561], [1.817, 7.026, 9.332], [7.219, 3.499, 0.674], [1.586, 0.62, 7.061]]}}, "structure_relaxed_by_dft": {"cubic_cell_side_angstrom": 10.507, "positions_angstrom": {"Al": [[9.401, 5.107, 2.53], [7.522, 8.654, 1.571], [6.836, 7.017, 8.865], [2.667, 5.941, 6.359], [2.652, 3.2, 5.346], [8.497, 4.884, 8.581], [4.782, 7.591, 6.074], [5.804, 9.934, 7.991], [0.415, 4.409, 7.007], [2.786, 8.276, 1.438], [6.08, 2.033, 7.524], [5.676, 4.742, 6.779], [9.616, 10.368, 5.057], [3.322, 8.968, 8.565], [5.212, 10.334, 0.457], [7.552, 1.724, 5.043], [3.942, 0.686, 5.564], [0.642, 1.282, 9.99], [10.412, 8.104, 2.725], [1.199, 0.1, 2.446], [4.965, 1.371, 3.273], [2.939, 2.866, 8.171], [10.306, 2.972, 4.238], [7.89, 0.742, 10.023], [4.174, 2.821, 0.818], [7.835, 8.119, 6.235], [6.469, 9.638, 4.396], [0.59, 4.612, 10.27], [9.703, 7.075, 0.093], [10.199, 7.056, 5.19], [2.38, 8.829, 4.528]], "Na": [[4.269, 5.116, 9.448], [8.443, 0.939, 2.443], [2.342, 5.797, 3.104], [10.128, 9.351, 8.159], [5.983, 5.026, 3.033]], "O": [[6.589, 4.88, 5.271], [2.502, 7.186, 7.878], [9.026, 4.36, 6.856], [4.882, 10.345, 4.233], [1.164, 7.664, 1.61], [1.414, 0.418, 0.773], [4.598, 8.917, 1.263], [2.905, 3.401, 1.914], [10.081, 5.529, 0.868], [4.518, 6.029, 6.82], [0.422, 4.061, 2.83], [8.516, 6.515, 5.803], [7.22, 2.654, 6.429], [3.347, 7.515, 5.124], [9.178, 8.25, 1.275], [0.7, 2.949, 0.464], [1.958, 9.953, 8.111], [3.835, 6.686, 1.658], [3.742, 2.079, 4.384], [6.304, 8.112, 5.301], [2.54, 9.507, 2.865], [2.752, 8.185, 10.096], [9.569, 0.596, 9.722], [7.706, 3.8, 9.678], [4.69, 1.213, 1.497], [10.309, 4.546, 8.747], [2.033, 5.569, 10.027], [7.479, 1.888, 0.767], [9.581, 6.651, 3.417], [4.599, 8.753, 7.343], [7.355, 9.576, 2.97], [6.559, 7.186, 1.733], [10.26, 9.915, 3.282], [1.035, 1.783, 3.058], [4.594, 10.104, 9.347], [0.133, 0.471, 6.389], [8.387, 6.552, 9.514], [6.973, 9.838, 0.3], [9.005, 4.283, 4.298], [2.244, 4.324, 7.424], [7.144, 8.518, 7.868], [6.85, 5.538, 7.879], [3.085, 4.806, 4.975], [6.813, 0.856, 8.64], [3.53, 2.814, 9.766], [7.975, 4.296, 1.873], [9.455, 8.681, 5.798], [7.693, 10.443, 5.442], [5.613, 3.824, 0.911], [0.295, 7.52, 9.337], [5.245, 0.662, 6.76], [4.878, 3.349, 7.567], [0.85, 3.231, 5.585], [0.746, 5.98, 6.154], [5.434, 7.072, 9.91], [9.226, 1.613, 4.441], [6.538, 1.928, 3.662], [2.461, 10.222, 5.613], [2.846, 1.801, 6.657], [1.328, 1.818, 8.422], [0.929, 7.928, 4.296]], "Si": [[1.37, 2.984, 1.99], [5.142, 7.352, 0.993], [8.181, 4.914, 5.563], [1.822, 7.025, 9.345], [7.223, 3.497, 0.679], [1.585, 0.628, 7.066]]}}, "run_times": ["melt and quench on the learned potential PET-MAD-S 1.6 (with VASP's single points, to correct its pressure), 6 runs (98 to 103 atoms): 4,619 to 6,177 s each on 4 vCPUs (AMD EPYC).", "r²SCAN+rVV10 relaxation in VASP, 6 runs (98 to 103 atoms): 313 to 529 s each on 16 vCPUs (AMD EPYC).", "r²SCAN response to a field in VASP, 4 runs (98 to 103 atoms): 604 to 978 s each on 16 vCPUs (AMD EPYC).", "r²SCAN+rVV10 force constants in VASP, 4 runs (98 to 103 atoms): 688 to 2,220 s each on 16 vCPUs (AMD EPYC, Intel Xeon).", "r²SCAN+rVV10 elastic constants in VASP, 6 runs (98 to 103 atoms): 1,067 to 1,721 s each on 16 vCPUs (AMD EPYC, Intel Xeon).", "HSE06 levels in VASP, 4 runs (98 to 103 atoms): 123 to 163 s each on 16 vCPUs (AMD EPYC).", "r²SCAN optical spectrum in VASP, 4 runs (98 to 103 atoms): 564 to 753 s each on 16 vCPUs (AMD EPYC)."]}